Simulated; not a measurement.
{"material": "Ir(001) on AlF₃(01−12) (rhombohedral trifluoride structure)", "family": "metal films on oxides and halides", "design": {"metal": "Ir(001)", "substrate": "AlF3(01-12)"}, "interface": "Ir(001) on AlF₃(01−12) (rhombohedral trifluoride structure)", "metal_structure": "fcc", "model": "A clean film on a clean face, at 0 K. It is strained to a common cell with at least six of its atoms to a layer, and never to a smaller one or a multiple of that, even where the two lattices match, so it usually meets the face at many different sites. The work of adhesion is the work to part them, or twice the metal's surface energy if that is less. The contact angle follows from it by the Young–Dupré equation.", "method": "r²SCAN+rVV10 with PAW at 450 eV, in the DFT code. The learned potential PET-MAD searched for the face's reconstruction and the film's placing, and DFT relaxed the lowest that it found, with the ceramic's lower half held and the film's outer layers rigid. There is no dipole correction. Each material's crystal and surface energy, and an insulator's band edges, were calculated once beforehand, and aren't among this design's timed runs.", "check_against_measurements": {"summary": "The work of adhesion was compared with published wetting, mostly read at second hand (Harding 1970, Ogino 1973, Li 1992, Gladkikh 2015, and others). Nearly all is of liquid drops, whose works were divided by 0.78, the median ratio of the liquids' measured tensions to the calculated surface energies. On 46 pairs, changes were 0.73 J/m² off, against 0.84 for predicting none, but changes of substrate alone were no better than predicting none, and Fe, Co and Ni on silica came out about 1 J/m² too low. So the least change is supported only for a change of metal. A single contact angle, fitted to all pairs, does better, at 0.60. Pairs that reacted in the laboratory were left out, though some are allowed here, such as Ti on MgO. The angle was not scored, and the height and the barrier are unchecked. Three pairs that were found later, on Y₂O₃ and BaTiO₃, were missed by 0.4 to 0.6 J/m², and leave those figures nearly as they are. Only 16 of the listed crystals were compared, so the rest are unchecked, as are films of Sb, Bi and compounds.", "properties": {"work of adhesion": {"bar": "missed, with an error in a change of 0.73 J/m² where at most 0.45 was allowed, and 73% of signs right where 80% were needed", "least_change_taken_as_resolved": "0.8 J/m²"}}, "failed": {"a work of adhesion's change between two substrates": "an error in a change of 0.68 J/m², against a bar of 0.45 and 0.60 for predicting no change"}}, "warnings": ["This face is polar, so half of its outermost plane was moved to the slab's other side. A real one may be compensated otherwise."], "work_of_adhesion_J_per_m2": 0.44, "work_to_part_J_per_m2": 0.44, "work_to_part_before_sides_relax_J_per_m2": 0.52, "work_to_part_by_PET_MAD_J_per_m2": 0.07, "given_back_as_sides_relax_J_per_m2": {"film": 0.03, "ceramic": 0.05}, "contact_angle_degrees": 151, "metal_surface_energy_J_per_m2": 3.55, "ceramic_surface_energy_mean_of_both_faces_J_per_m2": 1.2, "first_layer_above_highest_ceramic_atom_angstrom": 2.15, "first_layer_to_nearest_ceramic_atom": {"Ir–F": {"least_angstrom": 2.27, "mean_angstrom": 2.94, "film_atoms": 13, "film_atoms_near_the_least": 4, "near_means_within_angstrom": 0.35}, "Ir–Al": {"least_angstrom": 3.79, "mean_angstrom": 4.12, "film_atoms": 13, "film_atoms_near_the_least": 6, "near_means_within_angstrom": 0.35}}, "in_the_top_angstrom_of_a_cell_of_the_bare_face": "1 F", "area_angstrom2": 96.1, "film_principal_strains": [0.0234, -0.0177], "angle_as_laid_between_film_shortest_in_plane_bond_and_face_shortest_repeat_degrees": 34.8, "k_mesh": [3, 3, 1], "electron_barrier_with_HSE06_edges_eV": 2.59, "ceramic_HSE06_gap_on_its_mesh_eV": 10.71, "barrier_range_over_the_middle_atoms_eV": 1.2, "barrier_definition": "The bulk's HSE06 conduction edge, lined up on the electrostatic potential at the slab's middle atoms, less the slab's r²SCAN+rVV10 Fermi level. The range is the span of those atoms' line-ups. That span is between single sites of a thin, relaxed slab, and isn't the mean's error. In 173 test designs the innermost atoms alone moved the mean by at most about 0.25 eV.", "bulk_HSE06_and_r2SCAN_edges_seconds_on_16_CPUs": 45, "crystals": ["AlF₃ is indexed in R-3c, with a = 4.802 Å, c = 12.491 Å, as DFT relaxed it. It started from the Crystallography Open Database's entry 1000467, which PET-MAD relaxed first."], "structure_relaxed_by_PET_MAD": {"cell_angstrom": [[9.603, 0.0, 0.0], [0.0, 10.004, 0.0], [0.0, 0.0, 29.362]], "elements": ["F", "F", "F", "F", "F", "F", "F", "F", "F", "F", "F", "F", "Al", "Al", "Al", "Al", "Al", "Al", "Al", "Al", "F", "F", "F", "F", "F", "F", "F", "F", "F", "F", "F", "F", "F", "F", "F", "F", "F", "F", "F", "F", "F", "F", "F", "F", "Al", "Al", "Al", "Al", "Al", "Al", "Al", "Al", "F", "F", "F", "F", "F", "F", "F", "F", "F", "F", "F", "F", "F", "F", "F", "F", "F", "F", "F", "F", "F", "F", "F", "F", "Al", "Al", "Al", "Al", "Al", "Al", "Al", "Al", "F", "F", "F", "F", "F", "F", "F", "F", "F", "F", "F", "F", "Ir", "Ir", "Ir", "Ir", "Ir", "Ir", "Ir", "Ir", "Ir", "Ir", "Ir", "Ir", "Ir", "Ir", "Ir", "Ir", "Ir", "Ir", "Ir", "Ir", "Ir", "Ir", "Ir", "Ir", "Ir", "Ir", "Ir", "Ir", "Ir", "Ir", "Ir", "Ir", "Ir", "Ir", "Ir", "Ir", "Ir", "Ir", "Ir", "Ir", "Ir", "Ir", "Ir", "Ir", "Ir", "Ir", "Ir", "Ir", "Ir", "Ir", "Ir", "Ir"], "positions_angstrom": [[2.884, 2.199, 5.5], [2.884, 7.201, 5.5], [7.686, 2.199, 5.5], [7.686, 7.201, 5.5], [1.29, 0.629, 6.813], [1.29, 5.631, 6.813], [6.091, 0.629, 6.813], [6.091, 5.631, 6.813], [0.893, 3.173, 6.856], [0.893, 8.175, 6.856], [5.695, 3.173, 6.856], [5.695, 8.175, 6.856], [0.002, 4.584, 7.382], [0.002, 9.586, 7.382], [4.803, 4.584, 7.382], [4.803, 9.586, 7.382], [2.368, 2.1, 7.082], [2.368, 7.102, 7.082], [7.17, 2.1, 7.082], [7.17, 7.102, 7.082], [3.357, 3.596, 7.564], [3.357, 8.598, 7.564], [8.158, 3.596, 7.564], [8.158, 8.598, 7.564], [3.769, 0.99, 7.54], [3.769, 5.992, 7.54], [8.57, 0.99, 7.54], [8.57, 5.992, 7.54], [1.941, 2.004, 8.924], [1.941, 7.006, 8.924], [6.742, 2.004, 8.924], [6.742, 7.006, 8.924], [0.547, 4.514, 9.027], [0.547, 9.516, 9.027], [5.348, 4.514, 9.027], [5.348, 9.516, 9.027], [3.844, 2.928, 10.357], [3.844, 7.931, 10.357], [8.646, 2.928, 10.357], [8.646, 7.931, 10.357], [3.358, 0.427, 10.357], [3.358, 5.43, 10.357], [8.16, 0.427, 10.357], [8.16, 5.43, 10.357], [2.401, 1.911, 10.707], [2.401, 6.913, 10.707], [7.202, 1.911, 10.707], [7.202, 6.913, 10.707], [0.0, 4.412, 10.707], [0.0, 9.414, 10.707], [4.802, 4.412, 10.707], [4.802, 9.414, 10.707], [1.436, 3.376, 11.111], [1.436, 8.378, 11.11], [6.237, 3.374, 11.112], [6.236, 8.376, 11.112], [0.972, 0.886, 11.111], [0.971, 5.888, 11.111], [5.774, 0.884, 11.112], [5.773, 5.887, 11.111], [4.334, 4.299, 12.521], [4.341, 9.32, 12.522], [9.121, 4.301, 12.521], [9.126, 9.325, 12.519], [2.966, 1.808, 12.419], [2.992, 6.818, 12.396], [7.746, 1.81, 12.436], [7.769, 6.822, 12.418], [1.405, 0.296, 13.948], [1.406, 5.299, 13.857], [6.198, 0.302, 13.997], [6.208, 5.308, 13.893], [0.96, 2.694, 13.902], [0.942, 7.69, 13.834], [5.777, 2.72, 13.983], [5.766, 7.715, 13.946], [9.59, 4.217, 14.3], [9.577, 9.197, 14.296], [4.764, 4.24, 14.303], [4.743, 9.217, 14.304], [2.428, 1.732, 14.065], [2.411, 6.732, 14.021], [7.24, 1.728, 14.095], [7.233, 6.728, 14.062], [3.309, 3.157, 14.617], [3.266, 8.164, 14.573], [8.139, 3.14, 14.649], [8.111, 8.146, 14.614], [3.728, 0.701, 14.641], [3.716, 5.713, 14.609], [8.546, 0.675, 14.659], [8.535, 5.685, 14.644], [0.594, 4.155, 15.886], [0.542, 9.006, 15.891], [5.275, 4.244, 15.928], [5.175, 9.092, 15.95], [9.577, 2.04, 18.193], [3.669, 2.802, 18.181], [1.495, 4.411, 18.148], [7.408, 3.603, 18.192], [5.143, 5.199, 18.144], [2.93, 6.694, 18.16], [0.724, 8.201, 18.142], [8.809, 5.917, 18.187], [6.676, 7.462, 18.182], [4.373, 8.989, 18.136], [2.196, 0.588, 18.176], [8.074, 9.777, 18.204], [5.918, 1.35, 18.184], [0.355, 0.145, 20.025], [4.049, 0.912, 20.023], [1.824, 2.472, 20.029], [7.738, 1.694, 20.045], [5.518, 3.241, 20.02], [3.279, 4.762, 20.0], [1.081, 6.351, 20.003], [9.224, 4.008, 20.028], [6.991, 5.532, 20.029], [4.791, 7.048, 19.996], [2.595, 8.631, 19.99], [8.481, 7.858, 20.034], [6.245, 9.385, 20.021], [9.583, 2.08, 21.945], [3.674, 2.849, 21.945], [1.458, 4.388, 21.945], [7.367, 3.619, 21.945], [5.151, 5.158, 21.945], [2.935, 6.697, 21.945], [0.719, 8.236, 21.945], [8.844, 5.928, 21.945], [6.628, 7.467, 21.945], [4.412, 9.006, 21.945], [2.196, 0.541, 21.945], [8.106, 9.775, 21.945], [5.89, 1.31, 21.945], [0.35, 0.156, 23.862], [4.043, 0.925, 23.862], [1.827, 2.464, 23.862], [7.736, 1.695, 23.862], [5.52, 3.234, 23.862], [3.304, 4.773, 23.862], [1.088, 6.312, 23.862], [9.214, 4.004, 23.862], [6.998, 5.543, 23.862], [4.782, 7.082, 23.862], [2.566, 8.621, 23.862], [8.475, 7.852, 23.862], [6.259, 9.391, 23.862]]}, "structure_relaxed_by_DFT": {"cell_angstrom": [[9.603, 0.0, 0.0], [0.0, 10.004, 0.0], [0.0, 0.0, 29.362]], "elements": ["F", "F", "F", "F", "F", "F", "F", "F", "F", "F", "F", "F", "Al", "Al", "Al", "Al", "Al", "Al", "Al", "Al", "F", "F", "F", "F", "F", "F", "F", "F", "F", "F", "F", "F", "F", "F", "F", "F", "F", "F", "F", "F", "F", "F", "F", "F", "Al", "Al", "Al", "Al", "Al", "Al", "Al", "Al", "F", "F", "F", "F", "F", "F", "F", "F", "F", "F", "F", "F", "F", "F", "F", "F", "F", "F", "F", "F", "F", "F", "F", "F", "Al", "Al", "Al", "Al", "Al", "Al", "Al", "Al", "F", "F", "F", "F", "F", "F", "F", "F", "F", "F", "F", "F", "Ir", "Ir", "Ir", "Ir", "Ir", "Ir", "Ir", "Ir", "Ir", "Ir", "Ir", "Ir", "Ir", "Ir", "Ir", "Ir", "Ir", "Ir", "Ir", "Ir", "Ir", "Ir", "Ir", "Ir", "Ir", "Ir", "Ir", "Ir", "Ir", "Ir", "Ir", "Ir", "Ir", "Ir", "Ir", "Ir", "Ir", "Ir", "Ir", "Ir", "Ir", "Ir", "Ir", "Ir", "Ir", "Ir", "Ir", "Ir", "Ir", "Ir", "Ir", "Ir"], "positions_angstrom": [[2.884, 2.199, 5.5], [2.884, 7.201, 5.5], [7.686, 2.199, 5.5], [7.686, 7.201, 5.5], [1.29, 0.629, 6.813], [1.29, 5.631, 6.813], [6.091, 0.629, 6.813], [6.091, 5.631, 6.813], [0.893, 3.173, 6.856], [0.893, 8.175, 6.856], [5.695, 3.173, 6.856], [5.695, 8.175, 6.856], [0.002, 4.584, 7.382], [0.002, 9.586, 7.382], [4.803, 4.584, 7.382], [4.803, 9.586, 7.382], [2.368, 2.1, 7.082], [2.368, 7.102, 7.082], [7.17, 2.1, 7.082], [7.17, 7.102, 7.082], [3.357, 3.596, 7.564], [3.357, 8.598, 7.564], [8.158, 3.596, 7.564], [8.158, 8.598, 7.564], [3.769, 0.99, 7.54], [3.769, 5.992, 7.54], [8.57, 0.99, 7.54], [8.57, 5.992, 7.54], [1.941, 2.004, 8.924], [1.941, 7.006, 8.924], [6.742, 2.004, 8.924], [6.742, 7.006, 8.924], [0.547, 4.514, 9.027], [0.547, 9.516, 9.027], [5.348, 4.514, 9.027], [5.348, 9.516, 9.027], [3.844, 2.928, 10.357], [3.844, 7.931, 10.357], [8.646, 2.928, 10.357], [8.646, 7.931, 10.357], [3.358, 0.427, 10.357], [3.358, 5.43, 10.357], [8.16, 0.427, 10.357], [8.16, 5.43, 10.357], [2.401, 1.911, 10.707], [2.401, 6.913, 10.707], [7.202, 1.911, 10.707], [7.202, 6.913, 10.707], [0.0, 4.412, 10.707], [0.0, 9.414, 10.707], [4.802, 4.412, 10.707], [4.802, 9.414, 10.707], [1.445, 3.387, 11.064], [1.444, 8.389, 11.063], [6.246, 3.386, 11.063], [6.245, 8.388, 11.064], [0.963, 0.897, 11.063], [0.962, 5.9, 11.063], [5.763, 0.897, 11.061], [5.763, 5.899, 11.063], [4.359, 4.304, 12.482], [4.362, 9.326, 12.479], [9.139, 4.312, 12.474], [9.144, 9.335, 12.475], [2.927, 1.81, 12.408], [2.947, 6.82, 12.391], [7.694, 1.81, 12.432], [7.719, 6.82, 12.415], [1.398, 0.313, 13.898], [1.402, 5.32, 13.809], [6.198, 0.314, 13.949], [6.206, 5.32, 13.867], [0.969, 2.721, 13.834], [0.946, 7.714, 13.786], [5.785, 2.748, 13.964], [5.766, 7.736, 13.904], [9.611, 4.229, 14.273], [9.593, 9.212, 14.275], [4.776, 4.253, 14.29], [4.759, 9.231, 14.282], [2.416, 1.746, 14.089], [2.401, 6.749, 14.055], [7.232, 1.738, 14.134], [7.224, 6.739, 14.103], [3.321, 3.183, 14.555], [3.278, 8.194, 14.511], [8.165, 3.163, 14.577], [8.124, 8.174, 14.547], [3.745, 0.71, 14.566], [3.729, 5.72, 14.546], [8.564, 0.679, 14.602], [8.558, 5.69, 14.583], [0.65, 4.146, 15.84], [0.566, 8.996, 15.857], [5.266, 4.281, 15.915], [5.177, 9.104, 15.919], [9.562, 2.035, 18.096], [3.647, 2.802, 18.092], [1.477, 4.396, 18.044], [7.391, 3.591, 18.094], [5.143, 5.197, 18.042], [2.914, 6.689, 18.065], [0.705, 8.191, 18.041], [8.8, 5.92, 18.086], [6.654, 7.449, 18.084], [4.368, 8.995, 18.042], [2.192, 0.574, 18.085], [8.058, 9.779, 18.097], [5.902, 1.34, 18.091], [0.35, 0.139, 19.902], [4.045, 0.912, 19.903], [1.807, 2.461, 19.908], [7.728, 1.688, 19.918], [5.499, 3.232, 19.901], [3.277, 4.763, 19.877], [1.072, 6.329, 19.877], [9.211, 4.009, 19.905], [6.983, 5.518, 19.906], [4.773, 7.047, 19.871], [2.574, 8.62, 19.873], [8.47, 7.861, 19.907], [6.24, 9.366, 19.904], [9.574, 2.072, 21.828], [3.664, 2.842, 21.828], [1.448, 4.381, 21.828], [7.357, 3.612, 21.828], [5.141, 5.151, 21.828], [2.925, 6.69, 21.828], [0.709, 8.229, 21.828], [8.835, 5.92, 21.828], [6.619, 7.459, 21.828], [4.403, 8.998, 21.828], [2.187, 0.533, 21.828], [8.096, 9.768, 21.828], [5.88, 1.303, 21.828], [0.34, 0.148, 23.745], [4.033, 0.918, 23.745], [1.817, 2.457, 23.745], [7.727, 1.688, 23.745], [5.511, 3.227, 23.745], [3.295, 4.766, 23.745], [1.078, 6.305, 23.745], [9.204, 3.996, 23.745], [6.988, 5.536, 23.745], [4.772, 7.075, 23.745], [2.556, 8.614, 23.745], [8.466, 7.844, 23.745], [6.249, 9.383, 23.745]]}, "run_times": ["search of a film's placings with PET-MAD (148 atoms): 149 s on 16 vCPUs (AMD EPYC).", "r²SCAN+rVV10 relaxation of a slab, 5 runs (52 to 148 atoms): 40 to 381 s each on 16 vCPUs (AMD EPYC).", "r²SCAN+rVV10 levels of a slab (148 atoms): 174 s on 16 vCPUs (Intel Xeon)."]}